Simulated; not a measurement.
{"formula": "Rb2HgSnSe4", "space_group": "I-42m", "property": "spin–orbit splittings at the band edges", "method": {"name": "r²SCAN with spin–orbit coupling", "program": "dft", "known_error": "In our tests on 11 semiconductors with no atom heavier than tellurium, r²SCAN's split-off energies were typically 5% under the measured ones (in Carrier and Wei, arXiv:cond-mat/0403409), while its gaps are usually too narrow, and its spin splittings have had only one test against measurement (Sakano et al., arXiv:1205.3005)."}, "notes": ["The bands, and so the gap, were made self-consistent with spin–orbit coupling, with no atom moved.", "Coordinates of k are in the reciprocal axes of the conventional cell.", "The remaining notes are on the crystal's structure and ground state.", "The gap in r²SCAN+rVV10 is typically 20 to 30% too narrow, by our tests.", "With spin–orbit coupling a gap in r²SCAN+rVV10 is usually too narrow, so it needn't be nearer the real one than the gap without."], "caution": "Some of these results are doubtful; see the notes after them.", "values": {"r²SCAN_gap_without_the_coupling_eV": 1.96, "r²SCAN_gap_with_the_coupling_eV": 1.84, "valence_top_at": "Γ", "conduction_bottom_at": "near k = (0, 0, 0.53)", "valence_spin_splitting_meV": 0, "valence_spin_splitting_coefficient_α_eV_Å": 0.05, "conduction_spin_splitting_meV": 0}, "structure": {"cell": {"a": 8.242, "c": 7.067}, "sites": [["Rb", "4c", 0, 0.5, 0], ["Hg", "2a", 0, 0, 0], ["Sn", "2b", 0, 0, 0.5], ["Se", "8i", 0.1681, 0.1681, 0.2679]], "relaxed_in": "r²SCAN+rVV10", "starting_structure": "a calculated one, made by putting other elements into a structure from the Materials Project or the Crystallography Open Database and relaxing it with the learned potential PET-OMat"}, "ground_state": {"method": "r²SCAN+rVV10", "program": "dft", "energy_above_hull_meV_per_atom": 0, "magnetic_order": "none"}, "notes_on_the_results": {"notes": ["Without the coupling, the valence edge at Γ has three levels within 491 meV. With it, the second pair of levels there lies 166 meV lower than the first, and the third 679 meV lower. The closest fit to one threefold level has a split-off energy of 364 meV. That doesn't count as a value, since levels so far apart may be unrelated, and fit by chance.", "Without the coupling, the conduction edge isn't a threefold level that lies clear of the other bands, so it gets no split-off energy.", "Spins at the valence edge: the band's two branches lie within 1 meV of each other. Near Γ they part by 2αk, with a linear coefficient α of 0.05 eV Å across [0 0 1] and next to nothing along it. The two branches carry next to no spin.", "Spins at the conduction edge: the band's two branches lie within 1 meV of each other. The edge is a valley away from the k-points at which time reversal makes them meet, so it has no linear coefficient."]}, "run_times": {"this_property": ["r²SCAN single point, 2 runs (8 atoms): 16 s (45 k-points) and 25 s (192 k-points) on 4 vCPUs (Intel Xeon).", "r²SCAN single point with band energies, 3 runs (8 atoms, 45 k-points): from 15 s (bands at 15 k-points) to 33 s (bands at 34 k-points) on 4 vCPUs (Intel Xeon), summing to 79 s.", "r²SCAN+SOC single point with band energies (8 atoms, 45 k-points, with a search for the band edges over many further k-points): 90 s on 16 vCPUs (Intel Xeon).", "Together these used 32 vCPU-minutes."]}}